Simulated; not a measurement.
{"formula": "La2Zr2O5Se2", "space_group": "I4/mmm", "property": "refractive index and optical absorption", "method": {"name": "r²SCAN by independent particles, moved to HSE06's gap, without excitons, local fields, phonons or spin–orbit coupling", "program": "dft", "known_error": "In our tests on 54 crystals with direct gaps over 1.2 eV, it missed the refractive index measured below the gap by 3% on average, while Abbe numbers were about a quarter too high, and absorption near the edge was often only half the measured."}, "notes": ["r²SCAN misplaces the f levels of La, so the transitions from or to them are unreliable.", "The onsets share the error of HSE06's gap. In our tests on 150 semiconductors to which it gave 1 to 4 eV, HSE06 missed the measured gap by 0.3 eV on average, and was up to about 1 eV too narrow in ionic ones.", "The remaining notes are on the crystal's structure and ground state.", "The gap in r²SCAN is typically 20 to 30% too narrow, by our tests."], "caution": "Some of these results are doubtful; see the notes after them.", "structure": {"cell": {"a": 4.078, "c": 24.887}, "sites": [["La", "4e", 0, 0, 0.3352], ["Zr", "4e", 0, 0, 0.0783], ["O", "2a", 0, 0, 0], ["O", "8g", 0, 0.5, 0.0995], ["Se", "4e", 0, 0, 0.2041]], "relaxed_in": "r²SCAN", "starting_structure": "a calculated one from the Alexandria database"}, "values": {"refractive_index_at_long_wavelengths": 2.29, "electronic_permittivity": 5.24, "refractive_index_at_589_nm": 2.39, "refractive_index_at_589_nm_by_polarisation": {"across c": 2.4, "along c": 2.37}, "birefringence_at_long_wavelengths": 0.02, "birefringence_at_589_nm": 0.032, "abbe_number": 17, "onset_of_direct_absorption_at_1_per_μm_eV": 3.25, "onset_above_band_gap_eV": 0.48, "onset_of_direct_absorption_at_10_per_μm_eV": 4.16, "direct_absorption_at_589_nm_per_μm": 0, "efficiency_of_an_ideal_solar_cell_0.5_μm_thick_by_direct_absorption_percent": 2.9}, "ground_state": {"method": "r²SCAN", "program": "dft", "energy_above_hull_meV_per_atom": 15, "magnetic_order": "none"}, "notes_on_the_results": {"notes": ["Every transition is moved up by 0.51 eV, which makes the least direct gap 2.76 eV, as in HSE06. That is also its band gap.", "The transition across r²SCAN's least direct gap, at Γ, is weak: its Kane energy 2|p|²/m is 0.04 eV, as a mean over polarisations (0.06 across c and 0.00 along c). Several states lie at each end, and the Kane energy is summed over those at one end. The first transition at that point whose mean Kane energy is 1 eV or more lies 0.50 eV higher.", "Direct absorption that is under 1 per μm, but can still matter in a thick piece, begins at the least direct gap of 2.76 eV.", "Some polarisation reaches 1 per μm at 3.23 eV, and at 3.94 eV all of them do, a spread of 0.71 eV. By axis, it is first reached at 3.23 eV across c and 3.94 eV along c.", "Up to 10 eV, the mean ε₂, smoothed, has a peak of 9.3 at 7.2 eV.", "Sunlight (AM1.5G) offers 3.4 mA/cm² above the band gap of 2.76 eV, of which a film 500 nm thick on a mirror, with no reflection at its front, absorbs 1.3. With only the radiative loss of a perfect absorber with that gap, a film's efficiency would be 2.9%.", "Spin–orbit coupling, which is left out, narrows the least direct gap by 0.17 eV, and may move the onsets by as much. The Abbe number would be lower, with the edge so near to blue light."]}, "run_times": {"this_property": ["HSE06 single point with band energies (11 atoms, 49 k-points, bands at 1 k-point): 11 s on 16 vCPUs (AMD EPYC).", "r²SCAN single point with independent-particle optics, 2 runs (11 atoms, 100 k-points): 12 s (1 k-point for the optics, 52 empty bands) and 2.5 min (75 empty bands) on 4 vCPUs (AMD EPYC).", "Together these used 14 vCPU-minutes."]}}